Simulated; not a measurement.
{"formula": "C16H22N2O4S", "space_group": "P1", "property": "electric field gradients and quadrupole couplings", "method": {"name": "r²SCAN+rVV10", "program": "dft", "known_error": "In our tests on 74 crystals, 83 quadrupole couplings of various elements lay typically 10% from the measured ones, and within 25% four times in five, though small ones can be far off."}, "notes": ["The gradients are for atoms at rest. Vzz is the tensor's principal value of largest size. A coupling is the size of eQVzz/h, for the isotope's tabulated quadrupole moment Q (Stone, IAEA, INDC(NDS)-0833, 2021). A site's number counts its element's sites in the structure's order.", "Our tests had no ²H, and no ¹⁴N in a molecule. Where water or a CH₃, NH₃ or NH₄ group turns, a measured coupling is an average, and can be far smaller."], "caution": "Some of these results are doubtful; see the notes after them.", "structure": {"cell": {"a": 5.12, "b": 5.746, "c": 15.14, "alpha": 82.33, "beta": 82.45, "gamma": 68.43}, "sites": [["C", "1a", 0, 0, 0], ["C", "1a", 0.0029, 0.9137, 0.3421], ["C", "1a", 0.0975, 0.1901, 0.0068], ["C", "1a", 0.1441, 0.3622, 0.7134], ["C", "1a", 0.1696, 0.8704, 0.132], ["C", "1a", 0.2742, 0.6978, 0.2139], ["C", "1a", 0.3573, 0.5957, 0.7748], ["C", "1a", 0.4785, 0.6199, 0.8532], ["C", "1a", 0.58, 0.5291, 0.193], ["C", "1a", 0.5684, 0.3395, 0.4378], ["C", "1a", 0.6071, 0.7881, 0.8518], ["C", "1a", 0.6869, 0.9053, 0.5227], ["C", "1a", 0.7299, 0.8165, 0.9268], ["C", "1a", 0.7929, 0.1126, 0.4806], ["C", "1a", 0.865, 0.9802, 0.9254], ["C", "1a", 0.9263, 0.1916, 0.5496], ["H", "1a", 0.0306, 0.3197, 0.5176], ["H", "1a", 0.0796, 0.0282, 0.583], ["H", "1a", 0.0892, 0.3479, 0.9583], ["H", "1a", 0.1149, 0.183, 0.73], ["H", "1a", 0.1405, 0.5842, 0.2297], ["H", "1a", 0.2879, 0.354, 0.6531], ["H", "1a", 0.4239, 0.8526, 0.3091], ["H", "1a", 0.4158, 0.4395, 0.49], ["H", "1a", 0.4632, 0.4976, 0.9133], ["H", "1a", 0.4567, 0.2853, 0.3924], ["H", "1a", 0.5517, 0.9641, 0.5836], ["H", "1a", 0.5971, 0.4322, 0.1342], ["H", "1a", 0.5677, 0.8577, 0.4781], ["H", "1a", 0.6196, 0.9063, 0.7901], ["H", "1a", 0.6524, 0.388, 0.2489], ["H", "1a", 0.6649, 0.4695, 0.4017], ["H", "1a", 0.7157, 0.6405, 0.1787], ["H", "1a", 0.7154, 0.6992, 0.9884], ["H", "1a", 0.7623, 0.2892, 0.5996], ["H", "1a", 0.8655, 0.7382, 0.5419], ["H", "1a", 0.8732, 0.1064, 0.8658], ["H", "1a", 0.9446, 0.5154, 0.7025], ["O", "1a", 0.0337, 1.0137, 0.4133], ["O", "1a", 0.2647, 0.4004, 0.7883], ["O", "1a", 0.3395, 0.7288, 0.7044], ["O", "1a", 0.7852, 0.8939, 0.3246], ["N", "1a", 0.0445, 0.8197, 0.072], ["N", "1a", 0.2497, 0.8349, 0.29], ["S", "1a", 0.2408, 0.1473, 0.1056]], "relaxed_in": "r²SCAN+rVV10", "starting_structure": "a measured one from the Crystallography Open Database"}, "values": {"sites": {"C1": {"Vzz_1e21_V_per_m2": -1.85, "asymmetry": 0.48}, "C2": {"Vzz_1e21_V_per_m2": 2.25, "asymmetry": 0.97}, "C3": {"Vzz_1e21_V_per_m2": -2.2, "asymmetry": 0.05}, "C4": {"Vzz_1e21_V_per_m2": 4.81, "asymmetry": 0.07}, "C5": {"Vzz_1e21_V_per_m2": -2.73, "asymmetry": 0.22}, "C6": {"Vzz_1e21_V_per_m2": 2.48, "asymmetry": 0.75}, "C7": {"Vzz_1e21_V_per_m2": -3.46, "asymmetry": 0.79}, "C8": {"Vzz_1e21_V_per_m2": 1.69, "asymmetry": 0.89}, "C9": {"Vzz_1e21_V_per_m2": 1.24, "asymmetry": 0.21}, "C10": {"Vzz_1e21_V_per_m2": 0.68, "asymmetry": 0.55}, "C11": {"Vzz_1e21_V_per_m2": 3.96, "asymmetry": 0.23}, "C12": {"Vzz_1e21_V_per_m2": 0.84, "asymmetry": 0.5}, "C13": {"Vzz_1e21_V_per_m2": 2.65, "asymmetry": 0.31}, "C14": {"Vzz_1e21_V_per_m2": 5.05, "asymmetry": 0.03}, "C15": {"Vzz_1e21_V_per_m2": 3.19, "asymmetry": 0.34}, "C16": {"Vzz_1e21_V_per_m2": 0.66, "asymmetry": 0.7}, "H1": {"Vzz_1e21_V_per_m2": 2.83, "asymmetry": 0.03, "isotope": "2H", "quadrupole_coupling_size_MHz": 0.196, "highest_NQR_line_MHz": 0.148}, "H2": {"Vzz_1e21_V_per_m2": 2.74, "asymmetry": 0.04, "isotope": "2H", "quadrupole_coupling_size_MHz": 0.189, "highest_NQR_line_MHz": 0.143}, "H3": {"Vzz_1e21_V_per_m2": 2.94, "asymmetry": 0.08, "isotope": "2H", "quadrupole_coupling_size_MHz": 0.203, "highest_NQR_line_MHz": 0.156}, "H4": {"Vzz_1e21_V_per_m2": 2.76, "asymmetry": 0.09, "isotope": "2H", "quadrupole_coupling_size_MHz": 0.19, "highest_NQR_line_MHz": 0.147}, "H5": {"Vzz_1e21_V_per_m2": 2.64, "asymmetry": 0.05, "isotope": "2H", "quadrupole_coupling_size_MHz": 0.182, "highest_NQR_line_MHz": 0.139}, "H6": {"Vzz_1e21_V_per_m2": 2.77, "asymmetry": 0.1, "isotope": "2H", "quadrupole_coupling_size_MHz": 0.191, "highest_NQR_line_MHz": 0.148}, "H7": {"Vzz_1e21_V_per_m2": 3.3, "asymmetry": 0.2, "isotope": "2H", "quadrupole_coupling_size_MHz": 0.228, "highest_NQR_line_MHz": 0.183}, "H8": {"Vzz_1e21_V_per_m2": 2.81, "asymmetry": 0.03, "isotope": "2H", "quadrupole_coupling_size_MHz": 0.194, "highest_NQR_line_MHz": 0.147}, "H9": {"Vzz_1e21_V_per_m2": 2.87, "asymmetry": 0.08, "isotope": "2H", "quadrupole_coupling_size_MHz": 0.198, "highest_NQR_line_MHz": 0.153}, "H10": {"Vzz_1e21_V_per_m2": 2.8, "asymmetry": 0.02, "isotope": "2H", "quadrupole_coupling_size_MHz": 0.194, "highest_NQR_line_MHz": 0.146}, "H11": {"Vzz_1e21_V_per_m2": 2.8, "asymmetry": 0.03, "isotope": "2H", "quadrupole_coupling_size_MHz": 0.194, "highest_NQR_line_MHz": 0.147}, "H12": {"Vzz_1e21_V_per_m2": 2.82, "asymmetry": 0.04, "isotope": "2H", "quadrupole_coupling_size_MHz": 0.195, "highest_NQR_line_MHz": 0.148}, "H13": {"Vzz_1e21_V_per_m2": 2.83, "asymmetry": 0.03, "isotope": "2H", "quadrupole_coupling_size_MHz": 0.195, "highest_NQR_line_MHz": 0.148}, "H14": {"Vzz_1e21_V_per_m2": 2.79, "asymmetry": 0.03, "isotope": "2H", "quadrupole_coupling_size_MHz": 0.193, "highest_NQR_line_MHz": 0.146}, "H15": {"Vzz_1e21_V_per_m2": 2.8, "asymmetry": 0.04, "isotope": "2H", "quadrupole_coupling_size_MHz": 0.194, "highest_NQR_line_MHz": 0.147}, "H16": {"Vzz_1e21_V_per_m2": 2.76, "asymmetry": 0.03, "isotope": "2H", "quadrupole_coupling_size_MHz": 0.191, "highest_NQR_line_MHz": 0.144}, "H17": {"Vzz_1e21_V_per_m2": 2.73, "asymmetry": 0.05, "isotope": "2H", "quadrupole_coupling_size_MHz": 0.188, "highest_NQR_line_MHz": 0.144}, "H18": {"Vzz_1e21_V_per_m2": 2.8, "asymmetry": 0.05, "isotope": "2H", "quadrupole_coupling_size_MHz": 0.194, "highest_NQR_line_MHz": 0.148}, "H19": {"Vzz_1e21_V_per_m2": 2.81, "asymmetry": 0.04, "isotope": "2H", "quadrupole_coupling_size_MHz": 0.194, "highest_NQR_line_MHz": 0.148}, "H20": {"Vzz_1e21_V_per_m2": 2.83, "asymmetry": 0.03, "isotope": "2H", "quadrupole_coupling_size_MHz": 0.195, "highest_NQR_line_MHz": 0.148}, "H21": {"Vzz_1e21_V_per_m2": 2.84, "asymmetry": 0.06, "isotope": "2H", "quadrupole_coupling_size_MHz": 0.197, "highest_NQR_line_MHz": 0.15}, "H22": {"Vzz_1e21_V_per_m2": 2.72, "asymmetry": 0.09, "isotope": "2H", "quadrupole_coupling_size_MHz": 0.188, "highest_NQR_line_MHz": 0.145}, "O1": {"Vzz_1e21_V_per_m2": 16.4, "asymmetry": 0.49, "isotope": "17O", "quadrupole_coupling_size_MHz": 10.1, "highest_NQR_line_MHz": 2.92}, "O2": {"Vzz_1e21_V_per_m2": 15.4, "asymmetry": 0.43, "isotope": "17O", "quadrupole_coupling_size_MHz": 9.53, "highest_NQR_line_MHz": 2.77}, "O3": {"Vzz_1e21_V_per_m2": -14.2, "asymmetry": 0.1, "isotope": "17O", "quadrupole_coupling_size_MHz": 8.79, "highest_NQR_line_MHz": 2.63}, "O4": {"Vzz_1e21_V_per_m2": -13.4, "asymmetry": 0.57, "isotope": "17O", "quadrupole_coupling_size_MHz": 8.3, "highest_NQR_line_MHz": 2.36}, "N1": {"Vzz_1e21_V_per_m2": -8.01, "asymmetry": 0.05, "Vzz_axis": "at 54° to its shortest bond (to C)", "isotope": "14N", "quadrupole_coupling_size_MHz": 3.96, "highest_NQR_line_MHz": 3.02}, "N2": {"Vzz_1e21_V_per_m2": -9.42, "asymmetry": 0.24, "Vzz_axis": "at 87° to the line to its nearest atom, an H", "isotope": "14N", "quadrupole_coupling_size_MHz": 4.66, "highest_NQR_line_MHz": 3.77}, "S": {"Vzz_1e21_V_per_m2": 15.2, "asymmetry": 0.41, "isotope": "33S", "quadrupole_coupling_size_MHz": 25.5, "highest_NQR_line_MHz": 13.1}}}, "ground_state": {"method": "r²SCAN+rVV10", "program": "dft", "energy_above_hull_meV_per_atom": 174, "magnetic_order": "none"}, "notes_on_the_results": {"notes": ["By Löwdin's projections, N1's p orbital along the axis of Vzz holds 1.57 electrons, and the two across it 1.17 each on average; N2's p orbital along the axis of Vzz holds 1.67 electrons, and the two across it 1.22 each on average. These counts move charge from anions to cations, so they compare only between sites with like neighbours, and to about 0.03 electron. In our tests such counts followed large changes of a gradient, but not always those of about 10%.", "Where the asymmetry is near 1, Vzz's sign and axis say little.", "The remaining notes are on the crystal's structure and ground state.", "Its volume ends 7% smaller than in the measured structure from which it began. The calculation leaves out thermal and zero-point expansion.", "In our tests on crystals of molecules, so narrow a gap in r²SCAN+rVV10 was typically 25 to 40% narrower than HSE06's, which may itself be too narrow."]}, "run_times": {"this_property": ["r²SCAN+rVV10 single point with electric field gradients (45 atoms, 112 k-points): 29 s on 16 vCPUs (AMD EPYC).", "r²SCAN+rVV10 single point (45 atoms, 112 k-points): 43 s on 16 vCPUs (AMD EPYC).", "Together these used 19 vCPU-minutes."]}}